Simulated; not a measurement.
{"formula": "BaRh2(P2O7)2", "space_group": "P-1", "property": "quasiparticle band gap", "method": {"name": "G₀W₀ from r²SCAN, without phonons or spin–orbit coupling, but for the values that name the coupling", "program": "dft", "known_error": "In our tests on nine compounds of Fe, Co, Ni, Ru or Pt without moments, whose gaps are under 3 eV, G₀W₀ from r²SCAN missed the measured gap by 0.25 eV on average, and was usually too wide."}, "notes": ["For the gap with spin–orbit coupling, each band edge is moved as the coupling moves it in r²SCAN.", "Excitons absorb light below this gap: by some tens of meV in a covalent semiconductor, by up to several tenths of an eV in an oxide, and by 1 to 4 eV where molecular ions or separate groups, such as NO₂⁻ or VO₄³⁻, hold them.", "The DFT code gives the quasiparticle levels, and our own scripts extrapolate them in plane waves and k-points and interpolate them onto a denser mesh of k-points.", "Coordinates of k are in the reciprocal axes of the conventional cell."], "caution": "Some of these results are doubtful; see the notes after them.", "values": {"band_gap_eV": 4.27, "gap_type": "indirect, but nearly direct", "valence_top_at": "near k = (0.33, 0, 0)", "conduction_bottom_at": "zone-boundary point k = (0.5, 0, −0.5)", "least_direct_gap_eV": 4.32, "least_direct_gap_at": "zone-boundary point k = (0.5, 0, −0.5)", "numerical_error_eV": 0.06, "quasiparticle_weight_at_valence_top": 0.75, "quasiparticle_weight_at_conduction_bottom": 0.76, "gap_between_the_same_states_in_r²SCAN_eV": 2.13, "gap_between_the_same_states_with_bare_exchange_eV": 13.6, "band_gap_with_spin_orbit_eV": 4.26, "valence_top_with_spin_orbit_at": "near k = (0.25, 0, 0)", "least_direct_gap_with_spin_orbit_eV": 4.31}, "structure": {"cell": {"a": 6.181, "b": 6.226, "c": 7.775, "alpha": 97.14, "beta": 101.07, "gamma": 105.72}, "sites": [["Ba", "1a", 0, 0, 0], ["Rh", "2i", 0.3714, 0.6926, 0.2244], ["P", "2i", 0.18, 0.4563, 0.8012], ["P", "2i", 0.4788, 0.2486, 0.3346], ["O", "2i", 0.0658, 0.6966, 0.28], ["O", "2i", 0.2029, 0.6387, 0.9602], ["O", "2i", 0.264, 0.5918, 0.6518], ["O", "2i", 0.3076, 0.3603, 0.2383], ["O", "2i", 0.3262, 0.2988, 0.8442], ["O", "2i", 0.4329, 0.026, 0.2063], ["O", "2i", 0.454, 0.224, 0.5195]], "relaxed_in": "r²SCAN", "starting_structure": "a guess, made by putting other elements into another crystal's structure, and relaxing or resizing it with learned potentials"}, "ground_state": {"method": "r²SCAN", "program": "dft", "energy_above_hull_meV_per_atom": 0, "band_gap_eV": 2.12, "magnetic_order": "none"}, "notes_on_the_results": {"notes": ["Other k-points, in another valley or along a flat band, lie so near an edge in energy that whether the gap is direct is too close to tell. Taken at face value, the valence band is 0.02 eV lower at Γ than at a point near k = (0.33, 0, 0), and the conduction band is 0.03 eV higher at the zone-boundary point k = (0, 0, 0.5) than at the zone-boundary point k = (0.5, 0, −0.5).", "On 24 k-points, with the screening and the empty bands cut off at 100 eV, G₀W₀'s gap is an unconverged 4.14 eV. Extrapolating the mesh, from 12 and 24 points, changes that by −0.01 eV. Extrapolating the basis, by runs with harder PAW files and cutoffs of up to 260 eV on a coarser mesh, and by a remainder that is fitted to higher cutoffs in small cells, changes it by +0.14 eV. The numerical error is about ±0.06 eV, mostly from the basis.", "G₀W₀ more than doubles r²SCAN's gap, so it depends more than usual on that start. In our tests on 14 such crystals, a start from HSE06 gave 0.1 to 1.3 eV more, with a median of 0.45.", "Spin–orbit coupling changes r²SCAN's gap by under 0.02 eV."]}, "run_times": {"this_property": ["G₀W₀@r²SCAN quasiparticle energies with their ground state, 3 runs (21 atoms): from 20 s (4 k-points, 1,411 bands, 165 eV screening cutoff) to 42 s (24 k-points, 705 bands, 100 eV screening cutoff) on 16 vCPUs, summing to 93 s.", "G₀W₀@r²SCAN quasiparticle energies with their ground state, 2 runs (21 atoms, 4 k-points): 25 s (705 bands, 100 eV screening cutoff) and 50 s (753 bands, 105 eV screening cutoff) on 4 vCPUs (Intel Xeon).", "G₀W₀@r²SCAN quasiparticle energies with their ground state (21 atoms, 4 k-points, 2,718 bands, 260 eV screening cutoff): 49 s on 60 vCPUs (Intel Xeon).", "r²SCAN single point with band energies (21 atoms, 45 k-points, bands at 13 k-points): 11 s on 16 vCPUs (Intel Xeon).", "r²SCAN single point with band energies (21 atoms, 45 k-points, bands at 1 k-point): 25 s on 4 vCPUs (Intel Xeon).", "r²SCAN+SOC single point with band energies (21 atoms, 45 k-points, with a search for the band edges over many further k-points): 55 s on 16 vCPUs (Intel Xeon).", "Together these used 98 vCPU-minutes."]}}